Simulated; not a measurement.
{"material": "amorphous SiO₂/largely crystalline HfO₂ with an oxide layer of Pb", "family": "dipole layers between amorphous silica and largely crystalline hafnia", "design": {"dopant": "Pb", "codopant": null, "share": 50}, "added_cations_1e14_per_cm2": {"Pb": 7.26}, "method": "Learned potentials made this structure. NEP89 quenched the two films, and PET-MAD relaxed them, and then, with every mass set to 25 u, melted the middle of the stack at 5000 K, held it at 3200 K for 4.5 ps, cooled it to 1400 K in 9 ps and then to 100 K, and relaxed it. r²SCAN at 500 eV (PAW, Γ point, dipole correction) then relaxed it for up to 12 steps, towards 0.12 eV/Å. Atoms tagged 0 stayed where the potentials put them, and those tagged 2 moved as one body. The undoped stacks' and crystalline oxides' values were calculated beforehand in the DFT code, with the same PAW files. A threshold shift is the vacuum step of a blank, which is the same stack with a layer of HfO₂, less this stack's.", "check_against_measurements": "This method missed its check: for six elements, differences between mean shifts were 0.32 V off, where 0.25 was allowed and predicting no change gives 0.44. That supports a large change's direction, and not its size. The other quantities are unchecked. No measured shift was compared for Pb.", "limits": "There is no silicon channel, gate metal or fixed charge, and the layer was put at the interface by hand. The potentials have no explicit long-range electrostatics. PET-MAD's energies favour large dipoles more than r²SCAN's do, so it probably exaggerates differences between layers. The slab's free faces can set its gap. The melt's height is fixed by an assumed volume for each oxide, which the added thickness mostly repeats.", "note": "This is one small glass. Its step scatters from glass to glass by 0.6 to 1.2 V, depending on the layer, so only the mean of many is a prediction. A state's shares are as the DFT code divides it among the atoms, and another division would give other shares.", "zero_of_the_shifts": "The blank only adds HfO₂ to HfO₂, which should shift nothing, yet its vacuum step lies 0.26 ± 0.05 V from that of the stack with no layer, for an unknown cause. So the zero of these shifts is unsure by about that much, and those from the blank were mostly more negative than the measured ones.", "threshold_shift_of_all_cells_V": {"mean": -0.876, "standard_error": 0.071, "cells": 128, "mean_from_the_stack_with_no_layer": -0.611}, "r2SCAN": {"vacuum_step_hafnia_less_silica_eV": -0.812, "slab_gap_eV": 3.763, "highest_filled_state_shares": {"O": 0.76, "Si": 0.0, "Hf": 0.05, "Pb": 0.2}, "lowest_empty_state_shares": {"O": 0.4, "Si": 0.01, "Hf": 0.05, "Pb": 0.54}, "threshold_shift_V": -0.417, "largest_force_left_eV_per_angstrom": 0.116, "dopants": {"Pb": {"effective_coordination_number": 3.93, "oxygen_bond_angstrom": 2.403, "share_of_its_oxygens_on_Si": 0.23, "share_of_its_oxygens_on_Hf": 0.84}}, "Si_O_Si_bridges": 45, "oxygens_on_one_Si": 6, "O_O_bonds": 0}, "structure_from_the_learned_potentials": {"cell_angstrom": [10.5, 10.5, 30.0], "elements": "O Si O O Si Si O O O O O Si O Si O Si O O Si O O O O Si Si O Si O Si O Si O O O Si Si O O Si O O O Si O Si O Si Si Si O O O Si Si O O O Si O O O O O O O Si O O O O O O O O O Hf Hf O O O O O O O O Hf O O O O O O O Hf O O O O O O Hf Hf O O O O Hf O Hf Hf O O O Hf Hf O O O O Hf O O O Hf O Hf O O O Hf Hf Hf O Hf O Hf O Hf Hf Hf Hf O O Hf O Pb O O Pb O Pb Pb O O Pb Pb O O Pb Pb", "tags": "1000001100100110001011011011110010101011100100010011000011100010000010102122111222221221122212122111122111111221111212211121222222222211112211111111111111111111", "positions_angstrom": [[8.415, 9.369, 9.826], [5.124, 1.172, 6.415], [5.323, 3.706, 8.753], [8.865, 1.651, 6.118], [7.66, 2.62, 6.637], [10.136, 1.412, 7.088], [7.534, 1.635, 12.566], [2.26, 7.234, 11.79], [8.237, 4.099, 6.384], [4.528, 6.225, 8.759], [0.387, 8.705, 12.635], [8.641, 9.618, 8.245], [7.549, 8.554, 5.393], [3.454, 1.121, 12.157], [3.542, 0.445, 10.682], [0.167, 6.698, 8.779], [8.772, 8.165, 7.543], [3.753, 8.69, 9.22], [2.818, 9.956, 9.603], [9.89, 0.076, 7.966], [1.327, 2.626, 10.146], [4.972, 1.096, 12.765], [0.75, 8.021, 7.983], [8.354, 6.794, 13.185], [1.056, 8.15, 11.242], [2.434, 0.303, 8.279], [7.298, 8.698, 10.804], [7.972, 7.845, 11.986], [2.25, 3.608, 11.048], [3.274, 4.41, 10.135], [5.025, 7.752, 8.804], [9.002, 6.321, 5.574], [6.101, 1.833, 10.468], [10.246, 2.674, 8.117], [9.14, 1.737, 12.304], [6.013, 2.256, 8.95], [9.717, 0.668, 13.362], [3.163, 4.462, 7.356], [10.259, 2.717, 9.746], [1.224, 4.549, 11.915], [6.518, 9.915, 11.541], [3.552, 1.296, 6.035], [1.809, 5.321, 7.053], [3.062, 2.691, 12.088], [9.44, 5.14, 6.603], [1.423, 5.681, 8.606], [2.34, 0.419, 6.669], [10.087, 4.48, 11.867], [8.935, 7.883, 5.934], [7.305, 10.165, 7.52], [1.482, 9.421, 10.326], [9.619, 3.218, 12.784], [4.047, 4.688, 8.748], [1.264, 8.144, 6.434], [5.156, 1.198, 8.053], [0.493, 4.634, 6.333], [6.219, 7.887, 9.908], [6.268, 0.97, 11.807], [9.682, 4.142, 10.326], [9.471, 5.82, 8.08], [0.996, 1.225, 6.263], [10.416, 8.448, 5.53], [9.523, 5.814, 12.526], [2.024, 6.709, 6.187], [6.22, 2.295, 5.925], [6.49, 9.203, 6.472], [7.465, 2.416, 8.241], [5.609, 8.139, 7.328], [0.013, 7.221, 10.302], [2.268, 9.375, 6.146], [9.496, 1.599, 10.702], [5.518, 10.246, 5.738], [4.366, 5.095, 24.557], [4.013, 8.714, 16.956], [6.851, 10.344, 22.789], [8.326, 3.344, 24.176], [4.272, 7.021, 20.514], [5.632, 8.581, 20.997], [5.303, 6.787, 18.766], [1.601, 3.341, 22.79], [4.368, 8.593, 24.553], [6.848, 3.345, 22.793], [9.573, 3.353, 22.589], [4.369, 1.594, 24.554], [3.065, 3.339, 17.808], [5.736, 5.095, 23.084], [4.326, 10.346, 22.596], [2.694, 6.263, 16.802], [5.758, 10.194, 18.718], [1.601, 6.841, 22.792], [1.926, 1.589, 24.604], [9.621, 1.596, 24.542], [8.16, 2.065, 20.442], [0.487, 5.091, 23.075], [3.05, 0.88, 19.731], [7.18, 8.595, 24.605], [1.925, 5.089, 24.605], [0.614, 1.612, 20.915], [3.153, 5.602, 19.639], [5.57, 1.633, 20.934], [7.073, 5.512, 18.058], [0.49, 8.59, 23.073], [4.322, 6.846, 22.598], [8.552, 5.508, 16.733], [8.869, 1.924, 16.315], [10.465, 2.692, 18.319], [6.542, 3.413, 20.361], [0.134, 7.521, 17.425], [4.636, 10.321, 20.393], [0.491, 1.59, 23.072], [7.181, 1.593, 24.604], [1.102, 0.941, 15.729], [8.192, 4.512, 19.568], [10.267, 0.744, 17.252], [8.894, 7.672, 16.479], [1.926, 8.592, 24.604], [6.802, 8.405, 15.953], [6.85, 6.844, 22.794], [1.603, 10.342, 22.787], [5.802, 8.496, 17.704], [0.385, 4.791, 20.841], [3.192, 8.736, 20.125], [9.619, 5.096, 24.549], [9.846, 3.131, 20.193], [9.621, 8.593, 24.545], [8.327, 6.842, 24.177], [4.321, 3.349, 22.599], [9.573, 6.845, 22.588], [7.179, 5.094, 24.607], [3.071, 3.34, 24.183], [8.327, 10.342, 24.174], [5.738, 1.593, 23.082], [9.576, 10.345, 22.588], [3.073, 10.34, 24.18], [0.506, 8.663, 20.952], [2.05, 8.15, 16.976], [5.609, 5.555, 16.564], [3.93, 5.104, 17.808], [3.073, 6.84, 24.183], [5.739, 8.594, 23.082], [1.298, 10.227, 19.997], [5.673, 5.124, 21.029], [9.134, 7.421, 14.471], [0.89, 10.204, 14.091], [9.954, 0.015, 19.114], [7.759, 0.42, 15.089], [2.43, 0.372, 13.13], [1.593, 10.018, 17.954], [2.764, 3.329, 20.431], [5.756, 3.934, 18.623], [9.925, 6.796, 20.094], [3.311, 1.182, 17.22], [1.644, 8.635, 15.117], [9.332, 9.731, 16.218], [1.375, 6.687, 13.733], [8.211, 10.292, 20.51], [7.704, 7.489, 18.215], [7.056, 6.0, 13.642], [5.393, 6.859, 14.73], [10.101, 3.872, 16.321]]}, "structure_after_r2SCAN": {"cell_angstrom": [10.5, 10.5, 30.0], "elements": "O Si O O Si Si O O O O O Si O Si O Si O O Si O O O O Si Si O Si O Si O Si O O O Si Si O O Si O O O Si O Si O Si Si Si O O O Si Si O O O Si O O O O O O O Si O O O O O O O O O Hf Hf O O O O O O O O Hf O O O O O O O Hf O O O O O O Hf Hf O O O O Hf O Hf Hf O O O Hf Hf O O O O Hf O O O Hf O Hf O O O Hf Hf Hf O Hf O Hf O Hf Hf Hf Hf O O Hf O Pb O O Pb O Pb Pb O O Pb Pb O O Pb Pb", "tags": "1000001100100110001011011011110010101011100100010011000011100010000010102122111222221221122212122111122111111221111212211121222222222211112211111111111111111111", "positions_angstrom": [[8.418, 9.363, 9.821], [5.124, 1.172, 6.415], [5.323, 3.706, 8.753], [8.865, 1.651, 6.118], [7.66, 2.62, 6.637], [10.136, 1.412, 7.088], [7.517, 1.664, 12.533], [2.26, 7.219, 11.783], [8.237, 4.099, 6.384], [4.528, 6.225, 8.759], [0.326, 8.649, 12.58], [8.641, 9.618, 8.245], [7.549, 8.554, 5.393], [3.448, 1.074, 12.148], [3.545, 0.435, 10.662], [0.167, 6.698, 8.779], [8.772, 8.165, 7.543], [3.753, 8.69, 9.22], [2.808, 9.944, 9.6], [9.89, 0.076, 7.966], [1.325, 2.57, 10.144], [4.967, 1.058, 12.752], [0.75, 8.021, 7.983], [8.298, 6.688, 13.096], [1.054, 8.117, 11.223], [2.434, 0.303, 8.279], [7.302, 8.687, 10.792], [7.957, 7.791, 11.939], [2.251, 3.56, 11.035], [3.268, 4.376, 10.125], [5.025, 7.752, 8.804], [9.002, 6.321, 5.574], [6.082, 1.808, 10.456], [10.246, 2.674, 8.117], [9.122, 1.688, 12.253], [6.013, 2.256, 8.95], [9.673, 0.558, 13.238], [3.163, 4.462, 7.356], [10.26, 2.675, 9.737], [1.223, 4.51, 11.884], [6.547, 9.905, 11.549], [3.552, 1.296, 6.035], [1.809, 5.321, 7.053], [3.055, 2.645, 12.085], [9.44, 5.14, 6.603], [1.423, 5.681, 8.606], [2.34, 0.419, 6.669], [10.091, 4.418, 11.833], [8.935, 7.883, 5.934], [7.305, 10.165, 7.52], [1.477, 9.401, 10.318], [9.659, 3.142, 12.749], [4.047, 4.688, 8.748], [1.264, 8.144, 6.434], [5.156, 1.198, 8.053], [0.493, 4.634, 6.333], [6.213, 7.894, 9.899], [6.263, 0.959, 11.796], [9.684, 4.099, 10.296], [9.471, 5.82, 8.08], [0.996, 1.225, 6.263], [10.416, 8.448, 5.53], [9.484, 5.737, 12.448], [2.024, 6.709, 6.187], [6.22, 2.295, 5.925], [6.49, 9.203, 6.472], [7.465, 2.416, 8.241], [5.609, 8.139, 7.328], [0.002, 7.2, 10.294], [2.268, 9.375, 6.146], [9.463, 1.558, 10.648], [5.518, 10.246, 5.738], [4.051, 4.905, 24.261], [3.861, 8.554, 16.741], [6.536, 10.154, 22.493], [8.01, 3.154, 23.88], [4.03, 6.797, 20.209], [5.334, 8.384, 20.697], [5.09, 6.582, 18.469], [1.286, 3.151, 22.494], [4.053, 8.403, 24.258], [6.533, 3.155, 22.498], [9.258, 3.162, 22.293], [4.054, 1.404, 24.258], [2.767, 3.189, 17.448], [5.421, 4.905, 22.788], [4.011, 10.156, 22.301], [2.506, 6.132, 16.472], [5.565, 10.058, 18.493], [1.286, 6.651, 22.497], [1.611, 1.399, 24.308], [9.306, 1.406, 24.246], [7.853, 1.86, 20.178], [0.172, 4.901, 22.78], [2.758, 0.714, 19.521], [6.865, 8.405, 24.309], [1.61, 4.898, 24.31], [0.303, 1.449, 20.638], [2.879, 5.439, 19.29], [5.268, 1.439, 20.646], [6.82, 5.326, 17.801], [0.175, 8.4, 22.777], [4.007, 6.656, 22.302], [8.362, 5.367, 16.546], [8.643, 1.754, 16.064], [10.196, 2.558, 18.07], [6.234, 3.205, 20.078], [-0.022, 7.358, 17.318], [4.342, 10.137, 20.108], [0.176, 1.4, 22.776], [6.866, 1.403, 24.308], [0.969, 0.902, 15.585], [7.891, 4.302, 19.317], [10.054, 0.624, 17.041], [8.751, 7.518, 16.362], [1.611, 8.402, 24.308], [6.646, 8.265, 15.775], [6.535, 6.654, 22.498], [1.288, 10.151, 22.491], [5.632, 8.352, 17.512], [0.112, 4.594, 20.568], [2.93, 8.511, 19.719], [9.304, 4.906, 24.254], [9.522, 2.972, 19.928], [9.306, 8.402, 24.249], [8.012, 6.652, 23.881], [4.006, 3.159, 22.303], [9.258, 6.655, 22.292], [6.864, 4.904, 24.311], [2.756, 3.15, 23.887], [8.012, 10.152, 23.878], [5.423, 1.403, 22.786], [9.261, 10.154, 22.292], [2.758, 10.15, 23.884], [0.23, 8.478, 20.664], [1.91, 8.009, 16.895], [5.41, 5.331, 16.263], [3.69, 4.916, 17.484], [2.758, 6.65, 23.887], [5.424, 8.404, 22.786], [1.004, 10.082, 19.769], [5.357, 4.942, 20.727], [9.072, 7.287, 14.386], [0.836, 10.12, 13.978], [9.684, -0.136, 18.861], [7.579, 0.201, 14.875], [2.432, 0.29, 13.097], [1.349, 9.909, 17.725], [2.418, 3.174, 20.119], [5.471, 3.74, 18.337], [9.665, 6.622, 19.806], [3.064, 1.039, 16.92], [1.508, 8.558, 15.059], [9.172, 9.574, 16.035], [1.352, 6.597, 13.721], [7.908, 10.098, 20.224], [7.494, 7.312, 18.03], [6.994, 5.879, 13.496], [5.27, 6.73, 14.504], [9.876, 3.704, 16.042]]}, "run_times": ["melt and quench of 2 cells with the learned potential PET-MAD, 64 runs (160 atoms): 1,930 to 5,071 s each on 4 vCPUs (AMD EPYC, Intel Xeon).", "r²SCAN relaxation, 128 runs (160 atoms): 90 to 915 s each on 16 vCPUs (AMD EPYC, Intel Xeon).", "HSE06 single point, 4 runs (160 atoms): 415 to 471 s each on 16 vCPUs (AMD EPYC)."]}